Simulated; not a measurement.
{"material": "amorphous Sn₅₉Al₂₂W₁₉ oxide", "nominal_atomic_percent": {"Al": 7.14, "O": 67.53, "Sn": 19.16, "W": 6.17}, "how_its_cells_were_made": "The learned potential PET-MAD-S 1.6 cooled 6 melts of about 99 atoms (starting temperature 3100 to 3800 K) at 69 to 83 K/ps, with its pressure corrected to DFT's, to 45% of their starting temperature, and then to 300 K in a few ps. VASP, in r²SCAN+rVV10 without spin, then relaxed each glass's atoms and volume at 0 K. Springs kept the hot anions from pairing. So fast a quench leaves more disorder than a real glass has, and the composition may really crystallise or unmix.", "cell": "Number 3 of 6. One cell's values scatter about the glass's.", "atoms_in_the_cell": {"Al": 8, "O": 68, "Sn": 19, "W": 6}, "structure": {"method": "A learned potential's quench, last relaxed in r²SCAN+rVV10 by our DFT code.", "cubic_cell_side_angstrom": 10.862, "positions_angstrom": {"Al": [[3.81, 2.6, 7.23], [5.37, 9.81, 4.05], [8.47, 4.09, 8.64], [5.99, 5.18, 6.97], [3.39, 6.1, 10.5], [7.84, 0.93, 3.82], [8.6, 3.83, 2.87], [8.0, 9.16, 10.62]], "O": [[4.72, 6.16, 9.19], [9.45, 9.18, 0.87], [10.64, 9.74, 7.23], [8.22, 1.3, 5.49], [1.77, 6.22, 3.96], [10.39, 6.46, 1.24], [8.1, 2.07, 2.49], [7.24, 4.81, 2.47], [0.43, 4.14, 6.27], [1.28, 0.21, 2.9], [5.84, 6.13, 0.53], [9.15, 8.7, 9.23], [7.29, 8.42, 1.4], [5.83, 9.53, 5.89], [1.69, 3.66, 3.36], [2.87, 10.82, 0.63], [10.13, 0.19, 9.4], [6.83, 1.16, 8.36], [8.83, 3.24, 10.18], [10.77, 7.01, 7.35], [1.94, 2.66, 1.09], [0.94, 4.32, 10.0], [4.29, 1.9, 9.15], [5.33, 3.56, 7.17], [9.98, 3.67, 1.7], [4.82, 9.6, 2.28], [8.35, 3.23, 7.15], [10.44, 1.73, 4.13], [2.29, 5.95, 1.17], [10.36, 1.0, 1.07], [3.74, 10.51, 4.51], [10.51, 8.25, 3.23], [7.86, 7.18, 7.57], [4.81, 1.14, 6.52], [1.38, 9.54, 9.43], [9.06, 4.11, 4.48], [4.55, 3.47, 2.9], [3.65, 1.11, 2.59], [9.86, 5.12, 8.77], [8.66, 8.77, 5.93], [3.89, 7.81, 0.25], [6.82, 5.6, 5.43], [2.29, 0.18, 7.2], [1.49, 1.26, 9.49], [6.68, 8.21, 9.78], [2.55, 3.52, 8.08], [8.52, 10.22, 3.33], [3.7, 4.29, 10.82], [2.33, 5.77, 6.73], [4.1, 5.26, 5.0], [6.39, 2.22, 0.21], [5.48, 7.97, 4.06], [7.94, 7.52, 3.76], [3.13, 2.72, 5.53], [2.65, 8.5, 3.14], [4.5, 6.16, 2.68], [3.12, 8.22, 6.01], [5.32, 6.83, 6.87], [6.93, 4.97, 8.52], [7.6, 0.05, 10.68], [1.41, 8.99, 1.19], [2.2, 6.57, 9.18], [3.97, 9.0, 8.3], [10.74, 1.65, 7.13], [6.13, 2.94, 4.75], [6.14, 0.51, 3.84], [8.23, 5.97, 10.49], [5.09, 10.37, 10.27]], "Sn": [[2.11, 4.48, 5.15], [2.42, 2.91, 9.98], [3.92, 10.07, 6.53], [1.11, 7.22, 2.23], [0.18, 10.17, 0.1], [8.5, 1.69, 0.53], [4.5, 1.81, 4.22], [0.51, 2.17, 2.48], [0.91, 5.19, 8.06], [5.83, 4.8, 3.81], [6.72, 2.11, 6.54], [9.81, 2.8, 5.69], [3.53, 7.08, 7.7], [10.07, 4.92, 0.05], [3.25, 9.42, 10.12], [5.38, 7.75, 1.74], [6.9, 7.7, 5.76], [3.04, 4.22, 1.9], [3.56, 7.13, 4.37]], "W": [[2.81, 10.33, 2.42], [0.61, 0.34, 8.06], [6.63, 6.42, 9.81], [9.48, 8.22, 7.51], [8.84, 8.6, 2.7], [5.79, 1.09, 9.83]]}}, "density": {"method": "The volume that VASP's r²SCAN+rVV10 gave after the learned potential's quench.", "known_error": "It was 4% from the measured density (root mean square) in 45 oxide glasses and dense films.", "g_per_cm3": 6.04}, "thermal_conductivity": {"method": "Calculated by the harmonic theory of Allen and Feldman, in r²SCAN+rVV10 without spin, by our plane-wave PAW DFT code. That relaxed the cell's atoms again at its volume, to 0.003 eV/Å, and found its force constants by perturbation theory, at 500 eV and Γ. They were interpolated to 4×4×4 wavevectors, with the long-ranged forces of the Born charges. A mode's diffusivity sums its couplings to the others by the heat flux, and we gave that sum's delta function a Gaussian's standard deviation of 1.2 meV, which is four spacings of the lower half of the modes. The modes have Bose–Einstein statistics, and the structure is frozen at every temperature. Anharmonicity, the long free paths of sound waves, any electrons' heat and a film's interfaces are left out.", "known_error": "It usually reads low, and it failed its check on films. For about 55 bulk oxide glasses at room temperature, it gave a median 0.8 of the measured value, and 0.65 to 1.1 for eight in ten. About a quarter of those were measured as diffusivities, which we multiplied by our own heat capacities. For 19 oxide and nitride films the median was 0.8 too, but that range was 0.5 to 1.6, and it predicted the changes between one laboratory's films no better than assuming none. In–Zn and In–Ga–Zn oxides read 0.45 to 0.75, and no oxide of Hf or Zr could be checked. Other temperatures are nearly unchecked, and the cold values can be much lower still, as Si₃N₄'s was at 100 K.", "cautions": ["Some of these results are doubtful; see the notes after them."], "at_300_k_w_per_m_k": 0.785, "along_x_y_and_z_at_300_k_w_per_m_k": [0.777, 0.792, 0.786], "by_temperature_w_per_m_k": {"100 K": 0.407, "150 K": 0.552, "200 K": 0.656, "250 K": 0.731, "300 K": 0.785, "400 K": 0.854, "500 K": 0.894, "600 K": 0.918}, "notes_on_the_results": {"cautions": ["In this cell, some interpolated modes away from Γ are imaginary, and are left out."]}}, "dielectric_response": {"method": "Perturbation theory in r²SCAN+rVV10 by our DFT code, on a shifted 2×2×2 mesh, with the ions' part from the harmonic modes at Γ. One soft mode can dominate that part in a cell.", "known_error": "These weren't themselves checked against measurements. In 356 oxide cells both constants were a median 2% above those of a method in VASP, whose static constant erred by about 25% against measured oxides. That one was 1.6 to 1.8 times too high for five of nine films with much La or Zr, and only 0.4 to 0.6 of the four highest measured constants, those of Nb₂O₅, SrTa₂O₆, LaLuO₃ and a bismuth borate.", "electronic_dielectric_constant": 3.98, "static_dielectric_constant": 16.6, "mean_born_charges_e": {"Al": 2.97, "O": -2.06, "Sn": 4.31, "W": 5.76}}, "run_times": ["r²SCAN+rVV10 relaxation, perturbation theory with a field and Allen–Feldman sums in our DFT code (101 atoms): 406 s on 16 vCPUs (AMD EPYC)."]}